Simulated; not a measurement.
{"formula": "Dy3NS3", "space_group": "Pnma", "property": "orbital make-up of the electronic states", "method": {"name": "r²SCAN, with Löwdin's projections of the states", "program": "our DFT code", "known_error": "In our tests on 61 crystals, our DFT code and VASP agreed within 0.05 eV on a centre and 1 point on a share nine times in ten, but another choice of orbitals often changes a share by 10 to 60% of itself, and typically moves a centre by 0.1 eV, or by 0.3 for an early metal's d and 0.7 for a metal's p."}, "notes": ["Our DFT code projects the states on free atoms' orbitals, made orthogonal by Löwdin's method, and our own script averages over energy, so counts and shares are approximate.", "A shell's centre is the mean energy of the middle 80% of its filled states, over all its element's atoms, and its marks are the means around their 10% and 90% points. Its count includes its share of the bonds, so a formally empty shell has one too.", "What a shell has below the lowest energy that is counted, as in the 2s bands of N, O and F, is left out, so its count can be short.", "Energies are from the valence-band top, and states are counted down to −12 eV. A shell may have gaps between its marks, so its centre is a mean and needn't be a level. Weight in a distant band can pull a mark far out, and the centre too.", "The shares of the highest filled and the lowest empty state are means over any states that are degenerate with them. Those within 0.3 eV can differ, since a flatter band nearby can outweigh that state.", "The rest of the states lies in shells that aren't named, such as most elements' outer s, or in no orbital, as between the atoms. Most metals' empty p shells aren't projected on, so their neighbours' counts and shares take in part of that weight.", "The d shell of Dy is wide enough to take in part of the neighbours' states, so its weight in the filled states can be too high.", "The remaining notes are on the crystal's structure and ground state.", "Dy is calculated as trivalent, with its 4f electrons held in the core, so their moment and levels are left out. Its PAW file is pslibrary's, regenerated with an added f projector that was set by agreement with VASP.", "The gap in r²SCAN is typically 20 to 30% too narrow, by our tests."], "caution": "The crystal's structure or ground state is in some doubt; see the notes after the results.", "structure": {"cell": {"a": 11.92, "b": 3.814, "c": 12.867}, "sites": [["Dy", "4c", 0.0486, 0.25, 0.1425], ["Dy", "4c", 0.065, 0.25, 0.6323], ["Dy", "4c", 0.2104, 0.25, 0.8591], ["N", "4c", 0.0335, 0.25, 0.7982], ["S", "4c", 0.0942, 0.25, 0.4015], ["S", "4c", 0.2764, 0.25, 0.1915], ["S", "4c", 0.3674, 0.25, 0.4902]], "relaxed_in": "r²SCAN", "starting_structure": "a calculated one from the Materials Project"}, "values": {"filled_shells": {"Dy 5d": {"electrons_per_atom": 1.7, "centre_eV": -2.71, "lower_mark_eV": -9.2, "upper_mark_eV": -0.9}, "N 2p": {"electrons_per_atom": 4.1, "centre_eV": -1.23, "lower_mark_eV": -2.8, "upper_mark_eV": -0.4}, "S 3p": {"electrons_per_atom": 4.8, "centre_eV": -2.24, "lower_mark_eV": -3.6, "upper_mark_eV": -0.7}}, "shares_within_0.3_eV_of_the_valence_band_top_percent": {"S 3p": 57, "N 2p": 33, "Dy 5d": 7, "the rest": 3}, "shares_within_0.3_eV_of_the_conduction_band_bottom_percent": {"Dy 5d": 79, "S 3p": 11, "N 2p": 2, "the rest": 8}, "shares_of_the_highest_filled_state_percent": {"S 3p": 61, "N 2p": 30, "Dy 5d": 7, "the rest": 2}, "shares_of_the_lowest_empty_state_percent": {"Dy 5d": 80, "S 3p": 9, "N 2p": 2, "the rest": 9}}, "ground_state": {"method": "r²SCAN", "program": "our DFT code", "energy_above_hull_meV_per_atom": 6, "magnetic_order_without_4f_moments": "none"}, "notes_on_the_results": {"notes": ["The remaining notes are on the crystal's structure and ground state.", "Learned potentials relaxed some other structures of this formula and put them higher, and DFT didn't calculate them, so one may still be lower."]}, "run_times": {"this_property": ["Our DFT code, r²SCAN single point with density of states (28 atoms, 63 k-points, 375-point k-mesh for the density of states): 80 s on 16 vCPUs (AMD EPYC)."]}}